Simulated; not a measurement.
{"what": "the F 1s, As 3d and Al 2p XPS lines at a defect", "defect": "one of the stack's own As–As bonds", "passivant": "F", "place": "1.2 Å into the In₀.₅Ga₀.₅As from interface 1, the upper As-terminated (001) face of In₀.₅Ga₀.₅As under Al₂O₃", "stack": "Al₂O₃ on As-terminated In₀.₅Ga₀.₅As(001)", "model": "The clean cell has 247 atoms and is 11.8 × 11.7 Å in the plane. It repeats 20 Å of In₀.₅Ga₀.₅As and 12 Å of amorphous Al₂O₃, with no vacuum. The cell is a periodic stack of 20 Å of In₀.₅Ga₀.₅As(001), at its own r²SCAN lattice in the plane, and 12 Å of amorphous Al₂O₃, of about 3.2 g/cm³. The alloy is ordered, with In and Ga in alternate planes that are normal to the interface. The channel's two faces have 13 As–Al and 4 As–H bonds, and 4 As–As between their own atoms. The film has just enough oxygen to close every shell. The learned potentials NEP89 and PET-MAD melted the film and cooled it over about 110 ps, with restraints that kept the faces' chosen bonds, the layers and a small dipole, and kept it from crystallising. It was chosen from several such quenches for a clean gap and a weak field in the channel, in r²SCAN. r²SCAN made and undid 12 defects in it, to let it settle, and relaxed its atoms and its period. A real interface has many local structures, and this is only one model. Its faces' As was allowed to bond to the film's metal but not to O, which sets a large dipole. Seven As atoms there are threefold. In HSE06 the film's bands, and probably its defects' levels with them, lie 1.7 eV lower against the channel than on a cation-terminated (001) face, and the barrier for electrons is 1.1 eV in place of 2.8. Measured barriers are nearer the latter.", "method": "XPS binding energies by ΔSCF in VASP 6.6.1, with plane waves to 420 eV and PAW potentials, in the screened hybrid HSE06, the meta-GGA r²SCAN and the GGA PBEsol, each self-consistent. A binding energy is the total energy with one core electron taken from one atom, less the ground state's, with the atoms held. The valence electrons relax about the hole. The hole is spherical and has no spin, and the other core electrons are frozen, so there are no multiplets, spin–orbit splittings, satellites or widths. The structures were relaxed beforehand in our DFT code's HSE06. The runs have the one k-point (¼, ¼, ¼). The electron leaves the cell, and the hole's periodic images are removed by this study's own solution of Komsa and Pasquarello's model, with the layers' calculated optical permittivities. That leaves a lone hole at its nearest interface, with the thick layer on each side going on for ever, and with any layer of under 8.5 Å between them as it is. No layer has free carriers. The defect has the lowest form that a search found near its site, from starts that were built by rule or proposed by learned potentials. It's named as it was built, and its bonds show what it became. Only a few of the added and near atoms have a hole. Most near ones were picked for a bond to an added atom or for the largest change of their potential in our DFT code, so they aren't typical. Each charge has the spin that a search for lower electronic states found in our DFT code, and keeps it with the hole. Of the charges that stayed at the defect, those given are up to three that HSE06 has lowest as the Fermi level crosses the gap of In₀.₅Ga₀.₅As, with the one at its top, and the neutral one of a bare O vacancy. None under −4 was tried, and those over +4 only for some impurities and added protons. The defect's own images are removed by that model too, with static permittivities, and its cell is lined up with the clean stack at the far atoms. The PAW files are Al_GW, As_GW, F, Ga_d, H, In_d and O. VASP's warning from BRMIX comes once, as a charged cell's run starts from neutral atoms' densities, and is harmless there. Where mixing didn't settle, a run went on by direct minimisation, and any error from FEXCP is that first try's.", "known_errors": "Against measurements, this study's HSE06 values (r²SCAN's at metals) were off on average by 0.32 eV (28.4%) in 55 shifts of atoms at interfaces or defects (with the right sign in 50 of the 51 of 0.3 eV or more), 0.33 eV (12.1%) in 16 shifts between layers (with the right sign in 16 of the 16 of 0.3 eV or more) and 0.42 eV (42% of a typical shift of 1 eV) in 38 lines counted from another element's or from a metal's Fermi level. Our marks are 25% with nine right signs in ten for each of the first two groups, and 0.5 eV for the third. By those, the first misses. Without GeO₂'s values, whose miss led us to change Ge's PAW file, the first group was 0.29 eV (26.6%) off, and the first misses. 49 more measured values have no calculated one. A measured peak's assignment to a bonding is itself often inferred, and some were measured on another shell, as Ga's and Ge's 3d. Of the shifts in the first two groups, As's 2 were 0.53 eV (54%) off. As a test of the frozen core, HSE06's shifts between gas molecules were set against all-electron ΔSCF in PySCF: F 1s was, on average over 9 shifts, 0.05 eV (3%) off, mostly too large; As 3d was, in one shift, 0.16 eV (4%) too large; Al 2p was, on average over 2 shifts, 0.15 eV (12%) off. In r²SCAN, a cell of twice the area moved six shifts in three clean stacks by up to 0.04 eV (4% of a shift of 1 eV), and a 4 × 4 mesh of k-points by up to 0.01. A shift between two layers includes this model's interface dipole. Its error can only be judged from the band offsets, which have the functional's own error too. In our DFT code's HSE06 its barrier for holes from In₀.₅Ga₀.₅As into amorphous Al₂O₃, as a mean over its interfaces, is 1.17 eV (44%) over one laboratory's measurement. Over this study's defects the size checks average 0.02, 0.03 and 0.07 eV at charges 0, ±1 and ±2 (about 9, 3 and 6% of the initial-state changes), though far-reaching forms have none. At ±3 and ±4, where few have one, the correction for the defect's images averages 0.4 eV (25%). No higher charge has one, so those are the least sure. ", "notes": ["With the defect in charge −1, the passivant has left the defect's own atoms, and bonds to Al114 and Al210.", "No value is given where the far atoms' levels don't move as a lone hole would move them, so that its images can't be removed. That is so in PBEsol for Al210 in the clean stack."], "conventions": "A shift is positive where the binding energy is higher, and counts from a layer's mean line in the clean stack: As 3d from that of the In₀.₅Ga₀.₅As and Al 2p from that of the amorphous Al₂O₃. A mean line is that of the layer's regular inner atoms, with their mean initial state and the mean screening of up to three of them. A shift's initial-state part is that of the core's Kohn–Sham level in the ground state, and its final-state part is the rest, which comes from how the hole is screened. Each binding energy is calculated as a difference from the same line in a gas, and put on an absolute scale by the measured F 1s at 694.23 eV in HF (as given in Huang, J. Chem. Theory Comput., 20, 7990, 2024) and Al 2p at 79.33 eV in Al(C₅H₇O₂)₃ (as given in Schaaf, Lawrence Berkeley Laboratory preprint LBL-4176, 1975, on an old scale that is probably about 0.2 eV low). A shift uses no measured value. The valence edge of In₀.₅Ga₀.₅As is its bulk's, at the layer's middle in the clean stack, in each functional's own bands, and a crystal's includes spin–orbit coupling. Its distance from this cell's last filled level is our DFT code's, with r²SCAN's for PBEsol. A measurement from the Fermi level is higher by that level's height over the edge. An IAO charge is an atom's charge in our DFT code's intrinsic atomic orbitals, in HSE06, without the hole. Atoms keep their numbers in the clean stack. A depth counts from the plane that divides two layers, which an interface's own atoms can lie on either side of. Interface 1 is the upper As-terminated (001) face of In₀.₅Ga₀.₅As under Al₂O₃. Interface 2 is the lower As-terminated (001) face of In₀.₅Ga₀.₅As under Al₂O₃. Added atoms follow the last. A change is an atom's binding energy with the defect, less its own in the clean stack. Places in Å count from the defect's centre, with z across the layers.", "mean_lines_of_the_clean_stack": [{"line": "As 3d", "layer": "In₀.₅Ga₀.₅As", "inner_atoms": 40, "of_which_a_hole_counts_in_the_mean": 1, "shift_eV": "the zero", "As 3d binding energy from the valence edge of In₀.₅Ga₀.₅As, less that of gaseous AsH₃ from the vacuum, eV": {"HSE06": -8.48, "r²SCAN": -8.38, "PBEsol": -8.05}, "standard_deviation_of_their_initial_state_shifts_in_PBEsol_eV": 0.08, "slope_of_the_layer's_initial_state_shifts_along_z_in_PBEsol_eV_per_nm": 0.02, "part of the line that is screening by the other layers, in the continuum model, eV": 0.02}, {"line": "Al 2p", "layer": "amorphous Al₂O₃", "inner_atoms": 30, "of_which_a_hole_counts_in_the_mean": 3, "shift_eV": "the zero", "Al 2p binding energy from the valence edge of In₀.₅Ga₀.₅As, eV": {"HSE06": 75.68, "r²SCAN": 75.85, "PBEsol": 75.85}, "standard_deviation_of_their_initial_state_shifts_in_PBEsol_eV": 0.36, "slope_of_the_layer's_initial_state_shifts_along_z_in_PBEsol_eV_per_nm": -0.28, "part of the line that is screening by the other layers, in the continuum model, eV": -0.17}], "the_same_atoms_in_the_clean_stack": [{"atom": "As103", "place": "1.3 Å into the In₀.₅Ga₀.₅As from interface 1", "bonds_angstrom": {"Al171": 2.424, "As100": 2.523, "Ga96": 2.638, "In95": 2.66}, "iao_charge": -0.18, "As 3d shift, eV": {"HSE06": 0.08, "r²SCAN": 0.07, "PBEsol": 0.03}, "parts_of_PBEsol's_shift_eV": {"initial_state": -0.04, "final_state": 0.07}}, {"atom": "As100", "place": "1.0 Å into the In₀.₅Ga₀.₅As from interface 1", "bonds_angstrom": {"As103": 2.523, "Ga92": 2.53, "In93": 2.626}, "bond_angles_degrees": [97, 97, 106], "iao_charge": -0.14, "As 3d shift, eV": {"HSE06": 0.29, "r²SCAN": 0.27, "PBEsol": 0.22}, "parts_of_PBEsol's_shift_eV": {"initial_state": 0.22, "final_state": 0.0}}, {"atom": "Al210", "place": "2.8 Å into the amorphous Al₂O₃ from interface 1", "bonds_angstrom": {"O243": 1.787, "O168": 1.8, "O191": 1.817, "O217": 1.825}, "iao_charge": 1.39, "Al 2p shift, eV": {"HSE06": 0.41, "r²SCAN": 0.35}}], "with_the_defect": [{"charge": "−1", "net_spin_moment_mu_B": 0, "Fermi levels at which our DFT code's HSE06 has it lowest of the charges that stayed at the defect, in eV over the valence edge of In₀.₅Ga₀.₅As where that layer comes nearest, in a gap of 0.52 eV": [0.0, 0.52], "place": "0.2 Å into the In₀.₅Ga₀.₅As from interface 1", "new_bonds_angstrom": {"As97–As100": 2.49, "As103–Al114": 2.63, "Al114–F248": 2.0, "Al157–O191": 1.91, "Al210–F248": 1.78}, "broken_bonds_angstrom": {"As100–As103": 4.86}, "atoms_with_a_hole": [{"atom": "F248", "which": "added", "place": "1.4 Å into the amorphous Al₂O₃ from interface 1", "bonds_angstrom": {"Al210": 1.779, "Al114": 2.0}, "bond_angles_degrees": [110], "iao_charge": -0.51, "F 1s binding energy from the valence edge of In₀.₅Ga₀.₅As, eV": {"HSE06": 685.44, "r²SCAN": 685.78, "PBEsol": 685.83}}, {"atom": "As103", "which": "3.7 Å from the defect's centre", "place": "1.0 Å into the In₀.₅Ga₀.₅As from interface 1", "bonds_angstrom": {"Ga96": 2.423, "Al171": 2.452, "In95": 2.627, "Al114": 2.633}, "iao_charge": -0.31, "As 3d shift, eV": {"HSE06": -0.71, "r²SCAN": -0.7, "PBEsol": -0.64}, "parts_of_PBEsol's_shift_eV": {"initial_state": -0.77, "final_state": 0.13}, "change_eV": {"HSE06": -0.79, "r²SCAN": -0.77, "PBEsol": -0.67}, "parts_of_PBEsol's_change_eV": {"initial_state": -0.73, "final_state": 0.06}}, {"atom": "As100", "which": "5.1 Å from the defect's centre", "place": "0.9 Å into the In₀.₅Ga₀.₅As from interface 1", "bonds_angstrom": {"Ga92": 2.47, "As97": 2.495, "In93": 2.645}, "bond_angles_degrees": [97, 99, 99], "iao_charge": -0.13, "As 3d shift, eV": {"HSE06": 0.14, "r²SCAN": 0.14, "PBEsol": 0.12}, "parts_of_PBEsol's_shift_eV": {"initial_state": 0.08, "final_state": 0.04}, "change_eV": {"HSE06": -0.14, "r²SCAN": -0.12, "PBEsol": -0.1}, "parts_of_PBEsol's_change_eV": {"initial_state": -0.14, "final_state": 0.04}}, {"atom": "Al210", "which": "bonded to the added F", "place": "2.8 Å into the amorphous Al₂O₃ from interface 1", "bonds_angstrom": {"F248": 1.779, "O168": 1.795, "O243": 1.831, "O217": 1.909, "O191": 2.041}, "iao_charge": 1.38, "Al 2p shift, eV": {"HSE06": -0.06, "r²SCAN": -0.07, "PBEsol": -0.03}, "parts_of_PBEsol's_shift_eV": {"initial_state": -0.03, "final_state": 0.0}, "change_eV": {"HSE06": -0.47, "r²SCAN": -0.41}}], "near_atoms_angstrom": {"F248": [-1.01, -1.2, 1.55], "Ga96": [-2.07, 0.34, -2.3], "Al210": [-1.26, -0.2, 2.99], "O217": [0.45, 0.6, 3.25], "As103": [-3.51, -0.91, -0.8], "Al114": [-2.63, -2.33, 1.23], "O229": [1.11, -1.94, 3.01], "O243": [-1.96, 1.49, 3.16], "As102": [-1.11, -3.88, -0.43], "O191": [-3.13, -0.9, 2.58], "Ga92": [3.54, 0.61, -2.45], "Al171": [-4.43, -0.4, 1.42], "O145": [-4.31, 1.4, 1.46], "O168": [-1.56, -1.22, 4.43], "O132": [-2.4, -3.34, 2.79], "As97": [2.9, 3.99, -0.89], "As100": [4.53, 2.11, -0.75], "O246": [-4.48, -2.47, 1.18], "In95": [-5.24, -2.57, -1.88], "In93": [-5.41, 3.21, -2.21], "O201": [5.28, 3.87, 1.67]}, "PBEsol's initial-state changes of the near atoms' lines, with no hole, eV": {"Ga96 2p": -0.29, "Al210 2p": -0.53, "O217 1s": -0.6, "As103 3d": -0.73, "Al114 2p": -0.24, "O229 1s": -0.55, "O243 1s": -0.38, "As102 3d": -0.42, "O191 1s": -1.02, "Ga92 2p": -0.21, "Al171 2p": -0.59, "O145 1s": -0.07, "O168 1s": -0.93, "O132 1s": -0.82, "As97 3d": 0.74, "As100 3d": -0.14, "O246 1s": -1.09, "In95 3d": -0.12, "In93 3d": -0.04, "O201 1s": -0.02}}], "agreement_of_the_functionals_on_the_changes": {"margin": 0.1, "all methods": {"on_each_atom's_sign": {"agree": 2, "disagree": 0, "too_close_to_tell": 1}, "on_each_pair's_order": {"agree": 3, "disagree": 0}}, "r²SCAN against HSE06": {"on_each_atom's_sign": {"agree": 3, "disagree": 0}, "on_each_pair's_order": {"agree": 3, "disagree": 0}, "mean_difference": 0.0333, "mean_absolute_difference_as_percent_of_the_mean_size": 7.1, "mean_absolute_difference_in_changes_between_atoms_as_percent_of_their_mean_size": 6.2}, "PBEsol against HSE06": {"on_each_atom's_sign": {"agree": 1, "disagree": 0, "too_close_to_tell": 1}, "on_each_pair's_order": {"agree": 1, "disagree": 0}, "mean_difference": 0.08, "mean_absolute_difference_as_percent_of_the_mean_size": 17.2, "mean_absolute_difference_in_changes_between_atoms_as_percent_of_their_mean_size": 12.3}}, "median minutes for one hole on 32 CPUs, with each functional starting from the last one's orbitals": {"PBEsol": 4.9, "r²SCAN": 7.0, "HSE06": 35.2}, "run_times": ["single points of the ground state in VASP, in PBEsol, then r²SCAN, then HSE06, 2 runs (247 to 248 atoms): 3,900 to 4,898 s each on 32 vCPUs (AMD EPYC).", "single points with a core hole in VASP, in PBEsol, then r²SCAN, then HSE06, 11 runs (247 to 248 atoms): 2,500 to 3,895 s each on 32 vCPUs (AMD EPYC, Intel Xeon)."]}